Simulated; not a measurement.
{"formula": "Ba3Bi2O8", "space_group": "R-3m", "property": "point defect", "of": {"defect": "O vacancy", "site_is_one_of": [["O", "6c", 0, 0, 0.3144], ["O", "18h", 0.1579, 0.8421, 0.1024]]}, "method": {"name": "r²SCAN supercell at one k-point, searched from several starting structures in PBEsol, corrected for its size, and set against HSE06's band edges", "program": "VASP 6.6.1, with our DFT code for the band edges and the permittivity, and pydefect 0.10.1 for the correction", "known_error": "Seven anion vacancies' levels were 0.6 eV from measured ones on average; formation energies were 0.5 eV off for Schottky and Frenkel pairs, nearly all in halides, and a like calculation of neutral oxygen vacancies was 0.8 eV off."}, "notes": ["The remaining notes are on the crystal's structure and ground state.", "The gap in r²SCAN is typically 20 to 30% too narrow, by our tests."], "caution": "Some of these results are doubtful; see the notes after them.", "structure": {"cell": {"a": 6.215, "c": 21.662}, "sites": [["Ba", "3a", 0, 0, 0], ["Ba", "6c", 0, 0, 0.199], ["Bi", "6c", 0, 0, 0.406], ["O", "6c", 0, 0, 0.3144], ["O", "18h", 0.1579, 0.8421, 0.1024]], "relaxed_in": "r²SCAN", "starting_structure": "a calculated one from the Open Quantum Materials Database"}, "values": {"stable_charges": null, "transition_levels": null, "formation_energy_with_fermi_level_at_valence_band_top_eV": null, "formation_energy_with_fermi_level_in_mid_gap_eV": null}, "ground_state": {"method": "r²SCAN", "program": "our DFT code", "energy_above_hull_meV_per_atom": 99, "magnetic_order": "none"}, "notes_on_the_results": {"notes": ["By its imaginary polar vibration the perfect crystal would distort at 0 K, and these numbers are for the undistorted form.", "Charges from +2 to 0 were calculated, in a supercell of 52 atoms whose images lie 10.2 Å apart. There, at one mean-value k-point, away from Γ, VASP relaxed three defect structures with PBEsol, and then, with r²SCAN, the best at each charge that the defect held. A relaxation stops, often at its first step in the second functional, once it is predicted to gain under 4 meV more in the first or 8 meV in the second, and that gain is counted. One that runs out of steps may have up to 50 meV left. The size correction (after Kumagai and Oba) uses a static permittivity taken as 12 to over 200 by axis. In our DFT code's perturbation theory with r²SCAN a polar vibration is imaginary, at 63i cm⁻¹, so the crystal has no static permittivity of its own, and that vibration is taken as real and very soft.", "The band edges are HSE06's, by our DFT code, 2.9 eV apart. Aligned by the mean electrostatic potential, HSE06's valence-band top lies 0.71 eV below r²SCAN's, and its conduction-band bottom 0.36 eV above r²SCAN's, whose gap is 1.86 eV with the supercell's settings. These values leave out spin–orbit coupling, which widens the ground state's gap by 0.02 eV. Unless it is said below, a deep level stays put while those edges move, so its depth changes by that edge's shift.", "The defect's levels aren't settled, since at a charge of 0 a run didn't finish or didn't settle, and at a charge of +2 the whole cell rearranged. Started from the same rearrangement, the perfect supercell falls by 1.83 eV in PBEsol, so at the search's rough settings the crystal itself isn't stable.", "These further numbers aren't settled. A state at a charge of +2 isn't counted, since the whole cell rearranged. r²SCAN has only that state, and so no level. The formation energy in mid-gap is then −1.51 eV, under the conditions of growth that favour the defect most."]}, "run_times": {"this_property": ["Our DFT code, r²SCAN single point (13 atoms, 50 k-points): 4 s on 4 vCPUs (AMD EPYC).", "Our DFT code, HSE06 single point (13 atoms, 50 k-points): 32 s on 16 vCPUs (Intel Xeon).", "Our DFT code, r²SCAN single point with band energies (13 atoms, 108 k-points, bands at 4 k-points): 8 s on 4 vCPUs (Intel Xeon 6975P-C).", "Our DFT code, r²SCAN DFPT Γ-point phonons, permittivity and Born charges with their ground state (13 atoms, 108 k-points, further k-points of its own for the field's response): 48 s on 16 vCPUs (AMD EPYC).", "pydefect, finite-size charge corrections, 4 runs: 3 to 5 s each on 4 vCPUs (Intel Xeon), summing to 14 s.", "Its runs, timed or not, include those on the perfect crystal, and any on an element, but not those behind its hull of competing phases."]}}